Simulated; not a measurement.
{"formula": "Sc5Ni2Ga5", "space_group": "C2/m", "property": "orbital make-up of the electronic states", "method": {"name": "r²SCAN, with Löwdin's projections of the states", "program": "our DFT code", "known_error": "In our tests on 61 crystals, our DFT code and VASP agreed within 0.05 eV on a centre and 1 point on a share nine times in ten, but another choice of orbitals often changes a share by 10 to 60% of itself, and typically moves a centre by 0.1 eV, or by 0.3 for an early metal's d and 0.7 for a metal's p."}, "notes": ["Our DFT code projects the states on free atoms' orbitals, made orthogonal by Löwdin's method, and our own script averages over energy, so counts and shares are approximate.", "A shell's centre is the mean energy of the middle 80% of its filled states, over all its element's atoms, and its marks are the means around their 10% and 90% points. Its count includes its share of the bonds, so a formally empty shell has one too.", "Energies are from the Fermi level, and states are counted down to −12 eV, or −17 for Sc 3d, Ga 4s and Ga 4p. A shell may have gaps between its marks, so its centre is a mean and needn't be a level. Weight in a distant band can pull a mark far out, and the centre too.", "Densities of states are of both spins, and are converged to about 5%, except beside narrow peaks and in dips. Those at the Fermi level are averaged over about 0.1 eV, so beside a steep edge they take in its tail.", "The rest of the states lies in shells that aren't named, such as most elements' outer s, or in no orbital, as between the atoms. Most metals' empty p shells aren't projected on, so their neighbours' counts and shares take in part of that weight.", "The d shell of Sc is wide enough to take in part of the neighbours' states, so its weight in the filled states and at the Fermi level can be too high."], "structure": {"cell": {"a": 14.155, "b": 4.259, "c": 8.807, "beta": 128.41}, "sites": [["Sc", "2a", 0, 0, 0], ["Sc", "4i", 0.1395, 0, 0.8343], ["Sc", "4i", 0.1573, 0, 0.4829], ["Ni", "4i", 0.3422, 0, 0.879], ["Ga", "2d", 0, 0.5, 0.5], ["Ga", "4i", 0.2576, 0, 0.2542], ["Ga", "4i", 0.4781, 0, 0.7766]], "relaxed_in": "r²SCAN", "starting_structure": "a calculated one from the Alexandria database"}, "values": {"filled_shells": {"Sc 3d": {"electrons_per_atom": 1.8, "centre_eV": -1.68, "lower_mark_eV": -5.3, "upper_mark_eV": -0.2}, "Ni 3d": {"electrons_per_atom": 8.8, "centre_eV": -2.04, "lower_mark_eV": -2.9, "upper_mark_eV": -1.0}, "Ga 4s": {"electrons_per_atom": 1.2, "centre_eV": -6.63, "lower_mark_eV": -8.8, "upper_mark_eV": -2.9}, "Ga 4p": {"electrons_per_atom": 2.6, "centre_eV": -2.51, "lower_mark_eV": -6.2, "upper_mark_eV": -0.5}}, "states_at_the_fermi_level_per_eV_per_atom": 0.71, "mean_states_per_eV_per_atom_in_ranges_from_the_fermi_level": {"−1.5 to 0 eV": 0.72, "−0.3 to 0 eV": 0.75, "0 to 0.3 eV": 0.52, "0 to 1.5 eV": 0.55}, "shares_at_the_fermi_level_percent": {"Sc 3d": 47, "Ga 4p": 29, "Ni 3d": 18, "Ga 4s": 1, "the rest": 5}, "states_at_the_fermi_level_per_eV_per_atom_of_its_element": {"Sc 3d": 0.81, "Ni 3d": 0.75, "Ga 4s": 0.024, "Ga 4p": 0.49}}, "ground_state": {"method": "r²SCAN", "program": "our DFT code", "energy_above_hull_meV_per_atom": 34, "magnetic_order": "none"}, "notes_on_the_results": {"notes": ["Within 1.5 eV of the Fermi level the density of states, per eV and atom and averaged over about 0.1 eV, is highest (0.95) at the upper end of that range. Within 1.5 eV of the Fermi level it is lowest (0.42) at +0.30 eV."]}, "run_times": {"this_property": ["Our DFT code, r²SCAN single point with density of states (12 atoms, 9×9×9 k-mesh, 17×17×17 k-mesh for the density of states): 2.2 min on 16 vCPUs (AMD EPYC)."]}}